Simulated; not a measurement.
{"formula": "TlPaCl6", "space_group": "R-3", "property": "refractive index and optical absorption", "method": {"name": "r²SCAN+rVV10 by independent particles, moved to HSE06's gap, without excitons, local fields, phonons or spin–orbit coupling", "program": "dft", "known_error": "In our tests on 54 crystals with direct gaps over 1.2 eV, it missed the refractive index measured below the gap by 3% on average, while Abbe numbers were about a quarter too high, and absorption near the edge was often only half the measured."}, "notes": ["If p, d or f levels of Tl and Pa form a band edge, spin–orbit coupling mixes them, which can brighten a weak or forbidden transition, though not one that parity forbids, and can shrink the spread between polarisations. r²SCAN+rVV10 misplaces the f levels of Pa, so the transitions from or to them are unreliable.", "The onsets share the error of HSE06's gap. In our three tests on gaps that end in an empty f level, HSE06 without spin–orbit coupling lay 0 to 1.1 eV above the measured optical gap.", "In our tests on five halides of Tl or Pb, HSE06's gap with the coupling was 0.4 to 1.0 eV narrower than the measured one.", "The remaining notes are on the crystal's structure and ground state.", "Few compounds of Pa have been made, so a missing competing phase is likelier than usual.", "Where empty 5f levels set the gap, that in r²SCAN+rVV10 can be far narrower than a hybrid functional's, and we haven't tested it against measurement.", "With spin–orbit coupling a gap in r²SCAN+rVV10 is usually too narrow, so it needn't be nearer the real one than the gap without."], "caution": "Some of these results are doubtful; see the notes after them.", "structure": {"cell": {"a": 6.809, "c": 18.932}, "sites": [["Tl", "3a", 0, 0, 0], ["Pa", "3b", 0, 0, 0.5], ["Cl", "18f", 0.0001, 0.395, 0.0894]], "relaxed_in": "r²SCAN+rVV10", "starting_structure": "a calculated one from the Open Quantum Materials Database"}, "values": {"refractive_index_at_long_wavelengths": 1.87, "electronic_permittivity": 3.5, "refractive_index_at_589_nm": 1.93, "refractive_index_at_589_nm_by_polarisation": {"across c": 1.93, "along c": 1.92}, "birefringence_at_long_wavelengths": 0.005, "birefringence_at_589_nm": 0.003, "abbe_number": 21, "onset_of_direct_absorption_at_1_per_μm_eV": 3.87, "onset_above_band_gap_eV": 0.22, "onset_of_direct_absorption_at_10_per_μm_eV": 4.02, "direct_absorption_at_589_nm_per_μm": 0, "efficiency_of_an_ideal_solar_cell_0.5_μm_thick_by_direct_absorption_percent": 0.2}, "ground_state": {"method": "r²SCAN+rVV10", "program": "dft", "energy_above_hull_meV_per_atom": 0, "magnetic_order": "none"}, "notes_on_the_results": {"notes": ["Every transition is moved up by 1.17 eV, which makes the least direct gap 3.64 eV, as in HSE06. That is also its band gap.", "The transition across r²SCAN+rVV10's least direct gap, at Γ, is forbidden or nearly so: its Kane energy 2|p|²/m is under 0.01 eV. No transition at that point up to 3.0 eV higher has a mean Kane energy of 1 eV.", "Some polarisation reaches 1 per μm at 3.86 eV, and at 3.94 eV all of them do, a spread of 0.09 eV. By axis, it is first reached at 3.94 eV across c and 3.86 eV along c.", "Up to 11 eV, the mean ε₂, smoothed by 0.1 eV, has peaks of 1.6 at 4.1 eV, 3.3 at 4.6 eV, 2.3 at 5.1 eV and 6.1 at 7.8 eV.", "Spin–orbit coupling, which is left out, narrows the least direct gap by 0.19 eV, and may move the onsets by as much."]}, "run_times": {"this_property": ["HSE06 single point with band energies (8 atoms, 50 k-points, bands at 2 k-points): 82 s on 16 vCPUs (AMD EPYC).", "r²SCAN+rVV10 single point with independent-particle optics (8 atoms, 4×4×4 k-mesh, 91 bands, k·p interpolation between the k-points): 37 s on 4 vCPUs (AMD EPYC).", "r²SCAN+rVV10 single point with independent-particle optics (8 atoms, 4×4×4 k-mesh, 1 k-point for the optics, 28 empty bands): 30 s on 4 vCPUs (AMD EPYC).", "Together these used 26 vCPU-minutes."]}}